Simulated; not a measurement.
{"property": "cleavage", "host": "TiB2", "host_structure": "AlB2-type", "plane": "(1 1 -2 0)", "series": ["The cleavage of AlB2-type TiB2", "The cleavage of AlB2-type crystals on (1 1 -2 0)"], "definition": "The work of separation is the energy to part the crystal at a cut, per unit area, and so is the sum of the two new faces' energies. The rigid one moves the two sides apart with no atom relaxed, and the traction is its slope with the opening. The cut is the one with the lowest relaxed work that was found in the plane's own cell, and the lowest work also counts any wider cell that was searched. Griffith's toughness is the stress intensity at which a sharp mode-I crack on this plane releases the lowest work, by anisotropic elasticity in plane strain. It is given as a range over the directions of the crack's front. It leaves out lattice trapping and plastic flow, so a ductile metal's real toughness is far higher. The z axis is the plane's normal, so a slab's upper face is (1 1 -2 0).", "method": "r²SCAN in VASP 6.6.1 (a patched build), on 33 atoms that are 16.6 Å thick, in a cell of 3.22 × 5.24 Å, with about 12.5 Å of vacuum once they're apart. The learned potential PET-MAD ranked 3 cuts of the plane's own cell, and searched the lowest for other forms, in 36 relaxations from shakes and bursts of heat. No wider cell was searched. r²SCAN then relaxed the starts that are listed, and every value and structure here is DFT's. No atom was added or removed, and a reconstruction of a longer period would be missed. Proposed forms in which a layer peels off were left out, since in a metastable crystal they begin another phase. So were clean faces on which the search's heat or hard shakes had put an atom on another element's site, or sunk one metal below another, which takes diffusion. The slab's middle, with 9 of its atoms, was held as in the crystal. The rest was relaxed on 48 k-points, and the energy is on 128 k-points, with Methfessel–Paxton smearing of 0.2 eV and, where its faces differ, a dipole correction. A relaxation had that only if the slab has a gap and its two vacuum levels differ by over 1 eV. The closed cell has the same points in the plane, and its cut was opened by lengthening its third vector, with fewer points along that as it opens, which can move the curve's tail by up to 3% of the work. All values are from plane waves to 600 eV and the PAW datasets Ti_sv_GW and B_GW. Stresses were corrected for the basis's Pulay stress. Moments, parallel on each face, were tried on any d elements among the atoms that lose bonds. A magnetic state is given if it's over 4 meV lower, so where moments are just setting in, a traction can be too high by a few per cent of the peak. PBEsol, RPBE and r²SCAN+rVV10 repeated the key energies, and the traction at r²SCAN's peak, as single points on its structures, strained to their own lattices, but for r²SCAN+rVV10, which is on r²SCAN's. The other functionals had the starting moments of r²SCAN's magnetic states, and tried no others. Bader's charges are from critic2. Neighbours are listed out to 2.13 Å, or to 1.22 times the nearest one's distance if that is more, and gaps are those on the k-mesh. There is no spin–orbit coupling, zero-point motion or temperature.", "known_errors": "The main method missed its check against published measurements, most of them taken from abstracts or at second hand: Griffith's toughness was off by 64% (1.3 MPa√m) at the median of 12 measured planes of metallic crystals, and too low in 9, as plastic flow adds to the real one, and the order was right in 60% of the pairs whose measurements differ by over 30%. The plane of lowest toughness was one that is seen to cleave most readily in 36 of 47 crystals. In a sample of planes, a finer k-mesh or a thicker slab moved the work by under 1%, but by 3% where a face reconstructs deeply. Single points in a second code, our DFT code, on the same structures gave most works within 2%, and all within about 4%. With dispersion a slab still attracts its images: twice the vacuum raised such functionals' works by up to 0.013 J/m², which is 3% of a layered crystal's. A harder search of the wider cells was then added wherever a wider form competes, except in metallic elements, but such a plane may have a still lower one. The traction is that of the cut of the lowest rigid work, and on the learned potential another cut's peak is over 10% lower in 4% of planes.", "rigid_work_of_separation_J_per_m2": {"r2SCAN": 8.52, "PBEsol": 9.01, "RPBE": 7.69, "r2SCAN+rVV10": 9.1}, "relaxed_work_of_separation_J_per_m2": {"r2SCAN": 8.42, "PBEsol": 8.92, "RPBE": 7.59, "r2SCAN+rVV10": 9.0}, "agreement_on_the_lowest_work": "The methods span 1.41 J/m², or 17% of their mean size.", "peak_traction_GPa": {"r2SCAN": 68.6, "PBEsol": 70.7, "RPBE": 63.6, "r2SCAN+rVV10": 69.6}, "agreement_on_the_traction": "The methods span 7.1 GPa, or 10% of their mean size.", "opening_at_the_peak_r2SCAN_ang": 0.55, "Griffith_toughness_r2SCAN_MPa_sqrt_m": [2.29, 2.38], "stiffness_along_the_normal_r2SCAN_GPa": 677, "cut": {"bonds_broken_in_the_cell": "2 B–B of 1.75 Å, 8 Ti–B of 2.38 Å", "outermost_atoms": "1 Ti + 2 B on both faces", "gap_between_its_atomic_planes_ang": 1.51, "bonds_broken_per_nm2": 59.2, "rigid_work_per_broken_bond_r2SCAN_eV": 0.9}, "perfect_crystal_r2SCAN": {"space_group": "P6/mmm (191)", "conventional_cell_to_which_the_indices_refer": {"a_ang": 3.025, "c_ang": 3.223, "gamma": 120.0}, "atoms": [{"element": "Ti", "neighbours_ang": "12 B at 2.376", "bader_charge_e": 1.51}, {"element": "B", "neighbours_ang": "3 B at 1.746", "bader_charge_e": -0.75}]}, "rigid_opening_r2SCAN": {"columns": ["opening_ang", "energy_J_per_m2", "traction_GPa"], "rows": ["0 | 0.0 | 0.01", "0.15 | 0.311 | 37.9", "0.3 | 1.051 | 58.4", "0.45 | 2.006 | 67.2", "0.55 | 2.687 | 68.6", "0.6 | 3.03 | 68.3", "0.8 | 4.351 | 62.9", "1.05 | 5.781 | 49.4", "1.4 | 6.966 | 22.2", "1.9 | 7.731 | 10.5", "2.6 | 8.219 | 4.32", "3.6 | 8.457 | 1.03", "apart | 8.523 | –"]}, "starts_on_the_coarser_mesh_r2SCAN": [{"start": "the rigid cut", "work_J_per_m2": 8.42, "ended": "as the one given"}, {"start": "a shake of the best", "work_J_per_m2": 8.42}], "relaxed_slab_r2SCAN": {"work_function_eV": 4.72, "outermost_atoms_of_either_face": [{"element": "Ti", "depth_ang": 0.0, "moved_outwards_ang": 0.01, "moved_sideways_ang": 0.0, "neighbours_ang": "4 B at 2.366, 4 B at 2.401", "bader_charge_e": 1.49}, {"element": "B", "depth_ang": 0.04, "moved_outwards_ang": -0.03, "moved_sideways_ang": 0.03, "neighbours_ang": "1 B at 1.680, 1 B at 1.719", "bader_charge_e": -0.74}, {"element": "Ti", "depth_ang": 1.5, "moved_outwards_ang": 0.03, "moved_sideways_ang": 0.0, "neighbours_ang": "4 B at 2.329, 4 B at 2.380, 4 B at 2.390", "bader_charge_e": 1.53}, {"element": "B", "depth_ang": 1.5, "moved_outwards_ang": 0.03, "moved_sideways_ang": 0.01, "neighbours_ang": "1 B at 1.719, 1 B at 1.736, 1 B at 1.764", "bader_charge_e": -0.75}], "structure": {"cell_ang": [[3.223, 0.0, 0.0], [0.0, 5.239, 0.0], [0.0, 0.0, 27.6]], "atoms_ang": ["Ti 0.000 5.239 6.237", "B -1.611 3.459 6.279", "B -1.611 1.779 6.279", "Ti 0.000 7.858 7.736", "B -1.611 6.107 7.736", "B -1.611 4.371 7.736", "Ti 0.000 10.477 9.279", "B -1.611 8.734 9.268", "B -1.611 6.982 9.268", "Ti 0.000 13.097 10.803", "B -1.611 11.351 10.784", "B -1.611 9.603 10.784", "Ti 0.000 15.716 12.299", "B -1.611 13.970 12.299", "B -1.611 12.224 12.299", "Ti 0.000 18.335 13.811", "B -1.611 16.589 13.811", "B -1.611 14.843 13.811", "Ti 0.000 20.955 15.324", "B -1.611 19.209 15.324", "B -1.611 17.462 15.324", "Ti 0.000 23.574 16.820", "B -1.611 21.829 16.839", "B -1.611 20.081 16.839", "Ti 0.000 26.194 18.344", "B -1.611 24.450 18.355", "B -1.611 22.698 18.355", "Ti 0.000 28.813 19.887", "B -1.611 27.062 19.887", "B -1.611 25.325 19.887", "Ti 0.000 31.432 21.386", "B -1.611 29.653 21.344", "B -1.611 27.973 21.344"]}}, "run_times": ["r²SCAN relaxation of the crystal, in VASP (3 atoms): 252 s on 16 vCPUs (Intel Xeon).", "a search of cuts and their faces on the learned potential PET-MAD (33 atoms): 120 s on 16 vCPUs (AMD EPYC).", "r²SCAN relaxation of a slab, in VASP (33 atoms): 1,020 s on 32 vCPUs (AMD EPYC).", "r²SCAN trial of moments, in VASP (33 atoms): 807 s on 32 vCPUs (Intel Xeon).", "r²SCAN relaxation of a slab, from a shake, in VASP (33 atoms): 1,695 s on 32 vCPUs (AMD EPYC).", "r²SCAN single point of the closed cell, in VASP (33 atoms): 749 s on 32 vCPUs (AMD EPYC).", "r²SCAN single point of a slab, in VASP, 2 runs (33 atoms): 689 to 2,462 s each on 32 vCPUs (AMD EPYC, Intel Xeon).", "r²SCAN single point of a partly opened cut, in VASP, 11 runs (33 atoms): 449 to 1,394 s each on 32 vCPUs (AMD EPYC, Intel Xeon).", "PBEsol relaxation of the crystal, in VASP (3 atoms): 46 s on 16 vCPUs (AMD EPYC).", "PBEsol single point of the closed cell, in VASP (33 atoms): 400 s on 32 vCPUs (AMD EPYC).", "PBEsol single point of a slab, in VASP, 2 runs (33 atoms): 456 to 482 s each on 32 vCPUs (AMD EPYC).", "PBEsol single point of a partly opened cut, in VASP (33 atoms): 574 s on 32 vCPUs (AMD EPYC).", "RPBE relaxation of the crystal, in VASP (3 atoms): 54 s on 16 vCPUs (AMD EPYC).", "RPBE single point of the closed cell, in VASP (33 atoms): 427 s on 32 vCPUs (AMD EPYC).", "RPBE single point of a slab, in VASP, 2 runs (33 atoms): 379 to 537 s each on 32 vCPUs (AMD EPYC, Intel Xeon).", "RPBE single point of a partly opened cut, in VASP (33 atoms): 763 s on 32 vCPUs (AMD EPYC).", "r²SCAN+rVV10 single point of the closed cell, in VASP (33 atoms): 1,013 s on 32 vCPUs (AMD EPYC).", "r²SCAN+rVV10 single point of a slab, in VASP, 2 runs (33 atoms): 582 to 683 s each on 32 vCPUs (AMD EPYC).", "r²SCAN+rVV10 single point of a partly opened cut, in VASP (33 atoms): 695 s on 32 vCPUs (Intel Xeon).", "r²SCAN phonons and stiffness of the unstrained crystal, in VASP (24 atoms): 1,337 s on 32 vCPUs (AMD EPYC)."]}